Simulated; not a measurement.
{"formula": "Sr2EuCu2NbO8", "space_group": "I4/mcm", "property": "magnetic ordering temperature, exchange couplings and magnons", "method": {"name": "r²SCAN+U (U = 3 eV on Cu and 5.4 eV on Eu) linear response, with a classical Monte Carlo", "program": "The DFT code and UppASD 6.0.2", "known_error": "Our tests had too few crystals with such spins to give its error."}, "notes": ["These values belong to the calculated collinear order, which may well not be the real one, and another order would have others.", "The spins are turned slightly, with all the electrons free to relax, and the energy is mapped on E = −Σ J e·e over pairs of unit vectors, so a positive J favours parallel spins.", "The response is on a k-mesh of 64 points, with 292 empty bands and a smearing of 0.05 eV.", "The Curie–Weiss temperature is much rougher than an ordering temperature, and can have the wrong sign where couplings compete.", "With a U the couplings and magnons may still be too strong. Classical spins order too low, which can hide that in the temperature.", "On Cu, r²SCAN's magnons are probably too high, as Sr₂CuO₂Cl₂'s are by over half.", "The remaining notes are on the crystal's structure and ground state.", "r²SCAN puts Eu's filled 4f levels too high, which narrows the gap of a compound of divalent Eu or closes it, and its volume can be 5% too small. It also binds trivalent Eu too weakly, by about 0.6 eV for each Eu atom beyond its usual error, in our test against measurement.", "Beside the open 4f shell of trivalent Ce, Eu or Yb, the gap in r²SCAN+U usually opens at the 4f levels, and was 4 to 8 times too narrow in our tests on five oxides.", "r²SCAN+U can choose the wrong magnetic order, or give one to a crystal that really has none."], "caution": "Some of these results are doubtful; see the notes after them.", "structure": {"cell": {"a": 5.472, "c": 23.33}, "sites": [["Sr", "8g", 0, 0.5, 0.0999], ["Eu", "4b", 0, 0.5, 0.25], ["Cu", "8f", 0, 0, 0.179], ["Nb", "4c", 0, 0, 0], ["O", "8f", 0, 0, 0.0835], ["O", "8h", 0.184, 0.684, 0], ["O", "16l", 0.2484, 0.7484, 0.3141]], "relaxed_in": "r²SCAN+U (U = 3 eV on Cu)", "starting_structure": "a calculated one from the Materials Project"}, "values": {"neel_temperature_K": null}, "ground_state": {"method": "r²SCAN+U", "program": "dft", "energy_above_hull_meV_per_atom": 0, "magnetic_order": "antiferromagnetic"}, "notes_on_the_results": {"notes": ["None of the figures below is given as a value, since its Eu has the moment of the trivalent ion, whose real orbital moment cancels its spin, so that the real crystal may lack the model's spins on Eu.", "In this calculation it is an insulator. Its spins are Eu 5.99 and Cu 0.75 μB, with what they induce around them.", "The chief couplings in meV, each with the first atom's number of such neighbours and how their spins lie: Eu–Cu −1.3 (8 at 3.20 Å, half opposed); Cu–Cu −1.4 (1 at 3.31 Å, opposed), −25.3 (4 at 3.87 Å, opposed), +3.8 (4 at 5.47 Å, parallel), −1.6 (4 at 7.74 Å, parallel), −0.01 (1 at 8.35 Å, parallel); Eu–Eu +0.08 (4 at 3.87 Å, opposed).", "All of one atom's couplings add up to: Eu +0.14, Cu +119 meV. In such a sum each counts as positive where it favours this order. The model fades them out between 7 and 14 Å, and each sum is of the faded ones, though the chief couplings are given whole. In the model, parallel spins lie 75 meV per spin above this order, with the structure held.", "Cooled in UppASD, the model ends in a spiral or canted state, 0.15 meV per spin below this order. That gain is 0.4% of the cooled state's energy. In that state the Eu–Cu pairs at 3.20 Å that are parallel in this order have a mean cosine of −0.02, and the Eu–Cu pairs at 3.20 Å that are opposed in this order have a mean cosine of −0.02.", "In a classical Monte Carlo (UppASD) the cooled state orders at 65 K, against 461 K in mean field. That state isn't the collinear order that was calculated. In one direction its order has next to no stiffness, since its layers or chains are hardly coupled or since couplings cancel, and a lone layer or chain of such spins never quite orders. So the Monte Carlo's figure is only an estimate: the temperature at which the order spreads across the finite sample that was simulated, or across one of its layers. Whether and where the real crystal orders would depend on its anisotropy and on quantum fluctuations, which are left out. The Curie–Weiss temperature is −19 K for these classical spins.", "With the same couplings, quantum spins that all had one S would have mean-field and Curie–Weiss temperatures (S + 1)/S times as large as these classical ones. But the model's moments differ in size, and if the real spins do too, no such factor holds.", "The remaining notes are on the crystal's structure and ground state.", "Its Eu has a moment of about 6 μB, which marks it as trivalent, or nearly so. The real trivalent ion has no moment in its ground state, since its orbital moment, which is left out here, cancels its spin. r²SCAN+U also puts its one empty majority-spin 4f level at or just above the Fermi level, which closes any real gap or makes it far too narrow."]}, "run_times": {"this_property": ["r²SCAN+U single point (28 atoms, 75 k-points, spin-polarised, light settings): 27 s on 16 vCPUs (Intel Xeon).", "r²SCAN+U single point with exchange couplings (28 atoms, 64 k-points, spin-polarised): 26 min on 16 vCPUs (Intel Xeon).", "UppASD, classical Heisenberg Monte Carlo temperature scan with the model's ground state (6 spins and 590 couplings per cell, supercells of some thousands of spins): 3.3 min on 16 vCPUs (AMD EPYC).", "Together these used 8.0 vCPU-hours."]}}